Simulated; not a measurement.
{"formula": "CsEuBi", "space_group": "P4/nmm", "property": "electric field gradients and quadrupole couplings", "method": {"name": "r²SCAN+rVV10", "program": "dft", "known_error": "In our tests on 74 crystals, none a known magnet or with a U, 83 quadrupole couplings lay typically 10% from the measured ones, but small ones can be far off, and in four salts with nearly degenerate d orbitals Fe's Mössbauer splittings were mostly 1.6 to 3 times too large."}, "notes": ["The gradients are for atoms at rest. Vzz is the tensor's principal value of largest size. A coupling is the size of eQVzz/h, for the isotope's tabulated quadrupole moment Q (Stone, IAEA, INDC(NDS)-0833, 2021, and for Bi arXiv:2503.19488). The gradients are calculated with harder PAW data than usual, which can change the gradients at elements other than Bi by about a tenth.", "Spin–orbit coupling is left out, which can move the gradients at and beside Eu and Bi. In our tests it moved some heavy elements' by next to nothing, and Bi's in Bi₂Se₃ by over half.", "We haven't compared a gradient at Eu with measurement, so the known error doesn't cover it.", "The gradients are those of the magnetic state, whose order, uneven filling of the orbitals or slight distortion can give a site a gradient or an asymmetry that the structure's symmetry forbids. Where it makes a site's atoms differ, the largest is given. An NQR line leaves out the hyperfine field of that order, which would split it.", "The remaining notes are on the crystal's structure and ground state.", "r²SCAN can make the volume of a compound of divalent Eu 5% too small.", "r²SCAN puts europium's filled 4f states too high, so the real gap may be much wider than r²SCAN's.", "The ground state's two gaps alone don't show whether spin–orbit coupling has inverted the bands.", "With spin–orbit coupling a gap in r²SCAN+rVV10 is usually too narrow, unless the bands are inverted, so it needn't be nearer the real one than the gap without.", "r²SCAN+rVV10 can choose the wrong magnetic order, or give one to a crystal that really has none."], "caution": "The crystal's structure or ground state is in some doubt; see the notes after the results.", "values": {"sites": {"Cs": {"Vzz_1e21_V_per_m2": 0.34, "asymmetry": 0.0, "isotope": "133Cs", "quadrupole_coupling_size_MHz": 0.028, "highest_NQR_line_MHz": 0.006}, "Eu": {"Vzz_1e21_V_per_m2": 5.72, "asymmetry": 0.0, "isotope": "151Eu", "quadrupole_coupling_size_MHz": 125, "highest_NQR_line_MHz": 37.4}, "Bi": {"Vzz_1e21_V_per_m2": 11.2, "asymmetry": 0.0, "Vzz_axis": "along c", "isotope": "209Bi", "quadrupole_coupling_size_MHz": 114, "highest_NQR_line_MHz": 19.1}}}, "structure": {"origin_choice": 2, "cell": {"a": 5.618, "c": 8.958}, "sites": [["Cs", "2c", 0.25, 0.25, 0.3667], ["Eu", "2a", 0.75, 0.25, 0], ["Bi", "2c", 0.25, 0.25, 0.8015]], "relaxed_in": "r²SCAN+rVV10", "starting_structure": "a calculated one from the Alexandria database"}, "ground_state": {"method": "r²SCAN+rVV10", "program": "dft", "energy_above_hull_meV_per_atom": 0, "magnetic_order": "ferromagnetic", "kind_of_order_is_decided_in_this_method": false}, "notes_on_the_results": {"notes": ["By Löwdin's projections, Bi's p orbital along the axis of Vzz holds 1.29 electrons, and the two across it 1.33 each on average. These counts move charge from anions to cations, so they compare only between sites with like neighbours, and to about 0.03 electron. In our tests an imbalance of under 0.2 electron followed the gradient poorly.", "The remaining notes are on the crystal's structure and ground state.", "The magnetic order is undecided, since the lowest states are too close to rank with confidence."]}, "run_times": {"this_property": ["r²SCAN+rVV10 single point with electric field gradients (6 atoms, 256 k-points, spin-polarised, 800 eV cutoff): 4.4 min on 4 vCPUs (Intel Xeon).", "r²SCAN+rVV10 single point (6 atoms, 256 k-points, spin-polarised): 2.8 min on 4 vCPUs (Intel Xeon).", "Together these used 29 vCPU-minutes."]}}